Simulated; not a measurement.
{"formula": "CoNi3Pd4", "space_group": "C2/m", "property": "magnetic ground state among collinear orders", "method": {"name": "r²SCAN", "program": "dft", "known_error": "On metals of V to Ni other than oxides and halides in our tests, it told rightly whether a magnet has a net moment or is an antiferromagnet in 82 of 96, made strong magnets' net moments 14% too large on average, and gave moments to 13 of 22 that have no magnetic order. Its competing phases and elements may have used any of our builds. Put on one zero, their energies agreed within 0.13 meV per atom in nine of ten, but about one magnetic run in fifty ended in another state."}, "notes": ["The moments are spins alone, and a site's is that within a sphere whose radius is about 0.4 of its atom's shortest bond.", "A label such as Ni1 counts that element's sites, in the structure's order.", "Moments that are too large can reverse the polarisation's sign, as they do in iron.", "r²SCAN puts the magnetic metals Cr, Fe and Co too low in energy beside many of their compounds, so one that has been made can seem unstable, most of all where that element is among its competing phases.", "In our tests r²SCAN made most magnetic metals' net moments too large, a few by over half. A weak moment can be several times too large, and even a large one may not be real."], "caution": "Some of these results are doubtful; see the notes after them.", "structure": {"cell": {"a": 8.031, "b": 3.85, "c": 7.702, "beta": 118.7}, "sites": [["Co", "2a", 0, 0, 0], ["Ni", "2c", 0, 0, 0.5], ["Ni", "4i", 0.5, 0, 0.7475], ["Pd", "4i", 0.2522, 0, 0.8764], ["Pd", "4i", 0.2479, 0, 0.3761]], "relaxed_in": "r²SCAN", "starting_structure": "a calculated one from the Alexandria database"}, "values": {"magnetic_order": "ferromagnetic", "kind_of_order_is_decided_in_this_method": true, "net_moment_μB_per_formula_unit": 6.1, "magnetisation_T": 0.68, "site_moments_μB": {"Co": 2.24, "Ni1": 1.0, "Ni2": 0.96, "Pd1": 0.33, "Pd2": 0.33}, "spin_polarisation_at_fermi_level_percent": -73, "list_of_orders": [{"order": "parallel spins", "energy_meV_per_magnetic_atom": 0}, {"order": "spins opposed in none of the Ni1–Ni2 pairs at 2.71 Å, none of the Co–Ni2 pairs at 2.74 Å, all of the Ni1–Ni2 pairs at 3.52 Å and all of the Co–Ni2 pairs at 3.52 Å", "energy_meV_per_magnetic_atom": 47}, {"order": "Co opposed to Ni (spins opposed in none of the Ni1–Ni2 pairs at 2.71 Å, all of the Co–Ni2 pairs at 2.74 Å, none of the Ni1–Ni2 pairs at 3.52 Å and all of the Co–Ni2 pairs at 3.52 Å)", "energy_meV_per_magnetic_atom": 60}, {"order": "spins opposed in all of the Ni1–Ni2 pairs at 2.71 Å, none of the Co–Ni2 pairs at 2.74 Å, none of the Ni1–Ni2 pairs at 3.52 Å and all of the Co–Ni2 pairs at 3.52 Å", "energy_meV_per_magnetic_atom": 79}]}, "ground_state": {"method": "r²SCAN", "program": "dft", "energy_above_hull_meV_per_atom": 56}, "notes_on_the_results": {"notes": ["By their coarse meshes of k-points, the list's energies can be several meV off.", "The polarisation is averaged over about 0.1 eV, and is negative since it favours the minority spin.", "This is the lowest state found from 15 collinear starts. The list's distances and energies, per Co or Ni atom, are from rougher runs with fewer k-points, on the structure relaxed from parallel spins. With the two compared states relaxed and with the full k-points, the best other state lies 45 meV per Co or Ni atom higher. The list leaves out further states, from +62 up."]}}